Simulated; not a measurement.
{"formula": "Bi4Ti3O12", "space_group": "Pc", "property": "pair of antisites", "of": {"defect": "Bi and Ti on each other's sites", "charge": 0}, "method": {"name": "r²SCAN supercell, relaxed in a fixed cell", "program": "dft", "known_error": "It wasn't checked against measurement; in our tests larger cells changed it by up to 0.52 eV, and may change it by more where the two atoms aren't neighbours or leave their sites."}, "notes": ["Only the neutral defect was calculated, though in a crystal with a gap a charged one may cost less.", "An element's sites are numbered in the order in which the structure lists them.", "The values leave out spin–orbit coupling.", "The remaining notes are on the crystal's structure and ground state.", "With spin–orbit coupling a gap in r²SCAN is usually too narrow, so it needn't be nearer the real one than the gap without."], "caution": "The crystal's structure or ground state is in some doubt; see the notes after the results.", "values": {"energy_to_exchange_two_nearby_atoms_eV": null}, "structure": {"cell": {"a": 16.789, "b": 5.41, "c": 5.464, "beta": 99.33}, "sites": [["Bi", "2a", 0, 0.227, 0], ["Bi", "2a", 0.154, 0.2712, 0.5815], ["Bi", "2a", 0.4459, 0.2464, 0.7437], ["Bi", "2a", 0.7114, 0.25, 0.8803], ["Ti", "2a", 0.3225, 0.2508, 0.2317], ["Ti", "2a", 0.5814, 0.2524, 0.3573], ["Ti", "2a", 0.8346, 0.252, 0.49], ["O", "2a", 0.0782, 0.4896, 0.8176], ["O", "2a", 0.0784, 0.01, 0.3177], ["O", "2a", 0.2183, 0.3041, 0.1861], ["O", "2a", 0.3347, 0.0352, 0.5378], ["O", "2a", 0.3584, 0.4838, 1.0006], ["O", "2a", 0.4656, 0.1856, 0.348], ["O", "2a", 0.5661, 0.4633, 0.6677], ["O", "2a", 0.6004, 0.0267, 0.1244], ["O", "2a", 0.6983, 0.3229, 0.4671], ["O", "2a", 0.8001, 0.0282, 0.2177], ["O", "2a", 0.8276, 0.4515, 0.8026], ["O", "2a", 0.9397, 0.191, 0.5527]], "relaxed_in": "r²SCAN", "starting_structure": "a calculated one from the Materials Project"}, "ground_state": {"method": "r²SCAN", "program": "dft", "energy_above_hull_meV_per_atom": 0, "magnetic_order": "none"}, "notes_on_the_results": {"notes": ["Its energy isn't settled. Of the 89 atoms over 5.2 Å away, it moves 11 by more than the 0.5 Å that is allowed. The largest such move is O's 0.57 Å, so the supercell may be too small for it, or the crystal unstable. In a supercell of 152 atoms that repeats every 10.9 Å, the calculation gave 1.52 eV for the exchange of Bi1–Ti3 (3.79 Å). A lone swap's energy in this crystal may be very different, so nothing here counts as a value. A learned potential (PET-OMat) gave DFT its first guess.", "The remaining notes are on the crystal's structure and ground state.", "The ground state's band edges weren't searched for again with spin–orbit coupling, so its gap with that may be too wide.", "Without spin–orbit coupling, a wide gap in r²SCAN of an oxide of Bi is typically within about 10% of the measured edge of absorption."]}, "run_times": {"this_property": ["Choice of a supercell: 2 s on 16 vCPUs (AMD EPYC).", "The learned potential PET-OMat, relaxations of a supercell with an antisite pair (152 atoms, 38 defect positions): 5.7 min on 16 vCPUs (AMD EPYC).", "r²SCAN relaxation in a fixed cell, 7 runs (152 atoms, 3 k-points): from 97 s to 2.3 min (both of those: 8 steps) on 16 vCPUs (AMD EPYC), summing to 13 min.", "r²SCAN single point, 17 runs: from 25 s (38 atoms, 48 k-points) to 3.1 min (152 atoms, 12 k-points) on 16 vCPUs (AMD EPYC), summing to 29 min.", "r²SCAN single point (38 atoms, 12 k-points): 29 s on 4 vCPUs (AMD EPYC).", "Together these used 13 vCPU-hours.", "Its runs, timed or not, include those on the perfect crystal."]}}